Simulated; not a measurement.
{"formula": "CaMg2Se3", "space_group": "Immm", "property": "large polarons", "method": {"name": "r²SCAN, by Fröhlich's model and Feynman's solution of it, from the band masses, the Born charges and the vibrations at Γ", "program": "dft", "known_error": "In our tests on six simple semiconductors and halides, the electrons' coupling lay within 20% of the value that follows from measurements in five (listed by Devreese, arXiv:cond-mat/0004497) and was half of it in CuCl (whose measured phonon we took from memory), and holes, edges of d or f bands and compounds of Pb, Bi or Po weren't tested."}, "notes": ["Spin–orbit coupling is left out. Where an edge is made of the levels of Se, other than s levels, it can change that carrier's mass severalfold, and the other values change with the mass.", "Masses are in electron masses, at the polar phonons' energy from each band edge, and α is the Fröhlich coupling. The model leaves out short-range forces, which can trap a carrier whatever its α.", "Here k is in the reciprocal vectors of the cell that is given.", "The remaining notes are on the crystal's structure and ground state.", "The gap in r²SCAN is typically 20 to 30% too narrow, by our tests."], "caution": "Some of these results are doubtful; see the notes after them.", "values": {"electron_frohlich_coupling": null, "electron_polaron_binding_meV": null, "electron_polaron_mass_m_e": null, "hole_frohlich_coupling": 1.97, "hole_polaron_binding_meV": 67, "hole_polaron_mass_m_e": 0.95, "mean_longitudinal_polar_phonon_meV": 33}, "structure": {"cell": {"a": 3.962, "b": 5.699, "c": 11.921}, "sites": [["Ca", "2a", 0, 0, 0], ["Mg", "4i", 0, 0, 0.333], ["Se", "2d", 0.5, 0, 0.5], ["Se", "4j", 0.5, 0, 0.1786]], "relaxed_in": "r²SCAN", "starting_structure": "a calculated one from the Alexandria database"}, "ground_state": {"method": "r²SCAN", "program": "dft", "energy_above_hull_meV_per_atom": 38, "magnetic_order": "none"}, "notes_on_the_results": {"notes": ["ε∞ is 5.59 and ε₀ is 19.9, and 1/ε∞ − 1/ε₀, as a mean over directions, is 0.127. The longitudinal polar modes that screen most lie between 20 and 38 meV.", "Electrons, at the zone-boundary point k = (0.5, 0, 0.5): the conductivity mass is 0.48, and α uses ⟨√m⟩² = 0.47. Summed over the polar modes, α is 1.79, and with a mean phonon of 33 meV the length √(ħ/2mω) is 15.7 Å. The polaron is bound by 60.2 meV, and its mass is 0.68. None of these numbers for the electrons counts as a value, since in r²SCAN another valley at Γ, or a flat stretch of the band, lies within 0.05 eV of their edge, and the model leaves that out.", "Holes, at Γ: the conductivity mass is 0.60, and α uses ⟨√m⟩² = 0.59. Summed over the polar modes, α is 1.97, and with a mean phonon of 33 meV the length √(ħ/2mω) is 13.9 Å. The polaron is bound by 66.9 meV, and its mass is 0.95. With the band's anisotropy, the coupling adds to the polaron's mass, to first order, as α = 2.40 would in a round band. By direction and band, the masses run from about 0.20 to 0.90 or more, so one mass stands for them only roughly.", "Each band within 0.12 eV of an edge is calculated out to 0.4 Å⁻¹ from it, and interpolated smoothly between the calculated directions. The conductivity mass is from the carriers' mean squared speed in those bands, by Boltzmann's weights. Their kT is set to two fifths of the phonons' energy, so that a parabolic band's current would be carried at that energy.", "For the coupling and the range of masses, a band is taken as a parabola in each direction, which understates α and the polaron's mass where it flattens further out. Where it doesn't reach the phonons' energy, the parabola is fitted where it comes nearest to that, and is rough. In the coupling, a split-off band counts by its Boltzmann factor at 300 K, or is left out if it's over 0.04 eV away and flat in some direction. A polaron's mass is the conductivity mass times the factor that Feynman's whole solution gives for the ellipsoid that best fits its band."]}, "run_times": {"this_property": ["r²SCAN DFPT Γ-point phonons, permittivity and Born charges with their ground state (6 atoms, 120 k-points, further k-points of its own for the field's response): 37 s on 16 vCPUs (AMD EPYC).", "r²SCAN single point with band energies, 4 runs (6 atoms, 64 k-points): from 4 s (bands at 4 k-points) to 9 s (bands at 98 k-points) on 4 vCPUs (AMD EPYC), summing to 26 s.", "Together these used 12 vCPU-minutes."]}}